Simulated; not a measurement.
{"formula": "InCl3", "space_group": "C2/m", "property": "relaxed structure and ground state", "method": {"name": "r²SCAN", "program": "dft", "in_general": "The crystal is relaxed with density functional theory in a plane-wave PAW code, using r²SCAN, a meta-GGA functional, with spin. DFT starts from a learned potential's guess (PET-MAD or PET-OMat) where that lies near the starting structure, and from the starting structure too where the guess goes far. A few collinear magnetic orders are tried wherever a moment survives, and the relaxation keeps the starting symmetry unless such an order lowers it. All this is at 0 K, for perfectly ordered crystals, without zero-point energy, spin–orbit coupling, a Hubbard U or long-range dispersion forces."}, "structure": {"cell": {"a": 6.482, "b": 11.216, "c": 6.529, "beta": 108.71}, "sites": [["In", "4g", 0, 0.1665, 0], ["Cl", "4i", 0.2174, 0, 0.2346], ["Cl", "8j", 0.2466, 0.1783, 0.7673]], "relaxed_in": "r²SCAN", "starting_structure": "a calculated one from the Materials Cloud three-dimensional crystals database, as copied in the data set Massive Atomic Diversity", "before_relaxation": {"space_group": "C2/m", "cell": {"a": 6.454, "b": 11.174, "c": 6.597, "beta": 108.52}, "sites": [["In", "4g", 0, 0.1666, 0], ["Cl", "4i", 0.2167, 0, 0.2319], ["Cl", "8j", 0.2466, 0.1786, 0.7694]]}}, "values": {"volume_Å3_per_atom": 28.1, "density_g_per_cm3": 3.27, "formation_energy_eV_per_atom": -1.399, "cohesive_energy_eV_per_atom": 2.97, "band_gap_eV": 4.19, "least_direct_gap_eV": 4.3, "magnetic_order": "none"}, "notes_on_the_results": {"notes": ["Relaxed InCl₃: space group C2/m, 8 atoms in the primitive cell, 28.10 Å³ per atom, 3.27 g/cm³", "Neighbours: In has 6 Cl at 2.54 Å [InCl₆ octahedron, angles 85 to 94°]. Cl1 has 2 In at 2.54 Å (95° apart). Cl2 has 2 In at 2.54 Å (95° apart). The shortest In–In distance is 3.74 Å.", "The strongest bonds, judged by their lengths, form layers, and the shortest contact between those is Cl–Cl at 3.86 Å.", "Formation energy: −1.399 eV per atom, from tetragonal In (space group I4/mmm) and Cl₂ molecules.", "Magnetism: no moments survive from a start with parallel spins.", "Band gap (r²SCAN): 4.19 eV, indirect, from the zone-boundary point k = (0, 1, 0) to Γ. The least direct gap is 4.30 eV, at Γ. Here k is in the reciprocal axes of the conventional cell."]}, "run_times": {"this_calculation": ["r²SCAN single point (8 atoms, 36 k-points, spin-polarised): 8 s on 4 vCPUs (Intel Xeon).", "r²SCAN relaxation (8 atoms, 36 k-points, 6 steps): 9 s on 4 vCPUs (Intel Xeon).", "r²SCAN relaxation (8 atoms, 192 k-points, 2 steps): 7 s on 16 vCPUs (AMD EPYC).", "r²SCAN single point with band energies, 2 runs (8 atoms, 36 k-points): 9 s (bands at 20 k-points) and 16 s (bands at 107 k-points) on 4 vCPUs (Intel Xeon).", "Together these used 4.7 vCPU-minutes."]}}